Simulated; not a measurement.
{"formula": "K2Ce(NO3)6", "space_group": "P2_1/c", "property": "point defect", "of": {"defect": "Ce vacancy"}, "method": {"name": "r²SCAN supercell at one k-point, searched from several starting structures in PBEsol, corrected for its size, and set against HSE06's band edges", "program": "VASP 6.6.1, with our DFT code for the band edges and the permittivity, and pydefect 0.10.1 for the correction"}, "notes": ["Charges from +4 to −4 were calculated, in a supercell of 108 atoms whose images lie 10.7 Å apart. There, at one mean-value k-point, away from Γ, VASP relaxed 43 defect structures with PBEsol, and then, with r²SCAN, the best at each charge that the defect held. A relaxation stops, often at its first step in the second functional, once it is predicted to gain under 4 meV more in the first or 8 meV in the second, and that gain is counted. One that runs out of steps may have up to 50 meV left. The size correction (after Kumagai and Oba) uses a static permittivity of 6.0 to 7.1 by axis.", "Only the nearest neighbours are listed, so longer bonds may be left out.", "The remaining notes are on the crystal's structure and ground state.", "The gap in r²SCAN is typically 20 to 30% too narrow, by our tests."], "caution": "Some of these results are doubtful; see the notes after them.", "values": {"stable_charges": null, "transition_levels": null, "formation_energy_with_fermi_level_at_valence_band_top_eV": null, "formation_energy_with_fermi_level_in_mid_gap_eV": null}, "structure": {"cell": {"a": 8.348, "b": 6.717, "c": 14.871, "beta": 122.29}, "sites": [["K", "4e", 0.3882, 0.2174, 0.3407], ["Ce", "2a", 0, 0, 0], ["N", "4e", 0.1042, 0.7163, 0.8872], ["N", "4e", 0.221, 0.7316, 0.1864], ["N", "4e", 0.3319, 0.2442, 0.0479], ["O", "4e", 0.0171, 0.1449, 0.1604], ["O", "4e", 0.0453, 0.715, 0.122], ["O", "4e", 0.1493, 0.6054, 0.8406], ["O", "4e", 0.1729, 0.7044, 0.9865], ["O", "4e", 0.2418, 0.224, 0.5928], ["O", "4e", 0.2886, 0.0855, 0.9927], ["O", "4e", 0.2976, 0.6133, 0.6748], ["O", "4e", 0.3145, 0.6087, 0.2547], ["O", "4e", 0.4517, 0.1428, 0.5549]], "relaxed_in": "r²SCAN", "starting_structure": "a measured one from the Crystallography Open Database"}, "ground_state": {"method": "r²SCAN", "program": "our DFT code", "energy_above_hull_meV_per_atom": 0, "magnetic_order": "none"}, "notes_on_the_results": {"notes": ["The band edges are HSE06's, by our DFT code, 3.2 eV apart. Aligned by the mean electrostatic potential, HSE06's valence-band top lies 0.89 eV below r²SCAN's, and its conduction-band bottom 0.41 eV above r²SCAN's, whose gap is 1.90 eV with the supercell's settings. Unless it is said below, a deep level stays put while those edges move, so its depth changes by that edge's shift.", "The defect's levels aren't settled, since at a charge of +4, +3, +1, 0, −2 and −4 a run didn't finish or didn't settle.", "The study goes on without counting those runs of the defect, so none of the numbers below is settled. That leaves no calculated state at a charge of +4, +3, +1, 0, −2 and −4, though one there may be stable. It may lie far lower, so any formation energy below may be far too high, and any charge beyond those that were calculated is a guess. The perfect crystal itself may gain by the distortion that one of the defect's states sets off. As the Fermi level rises through the gap, the defect's charge goes from +2 to +1, then 0. (+2/+1) isn't settled: at a charge of +1, a state that holds its electron may be missing. (+1/0) isn't settled: at a charge of +1, a state that holds its electron may be missing. It isn't known whether the defect can turn negative.", "At a charge of +2, one O atom nearby moves 1.9 Å, and then has 1 O at 1.29 Å, while one other O atom moves 1.1 Å.", "Formation energy, not settled: 6.41 eV with the Fermi level in mid-gap (3.21 eV at the valence-band top and 9.12 eV or less at the conduction-band bottom), with a chemical potential, counted from the element at 0 K, of −11.11 eV for Ce, in equilibrium with N₂ gas at 1000 K and 1 bar, solid KNO₃ from the Materials Project and solid CeO₂ from the Materials Project. By these energies the crystal can't form from N₂ and O₂ at 1000 K and 1 bar (−1.03 eV for N and −1.10 eV for O), so the growth that needs the least of those gases is taken, whether or not it is the best.", "At a charge of +4, +3, +2, +1, 0, −2 and −4 at least one starting structure didn't settle, or rearranged the whole cell, and is left out. At a charge of −2 or above, the vacancy's holes can bond the anions around it in many ways. So further starting structures brought those anions together, or moved one towards the empty site. The most promising new structures, if any, were also relaxed in r²SCAN, and count where it finds them clearly lower. A still lower one isn't ruled out. Much of the conduction-band bottom lies on Ce, whose 4f levels r²SCAN misplaces, so the defect's levels are less sure than usual. Not every starting structure settled in the search for a distortion that traps an electron at a charge of +2, so a lower state at a charge of +1 may have been missed.", "These further numbers aren't settled. With a calculated band mass of 20 free-electron masses, a hydrogen-like model would bind the electron at a charge of +1 by roughly 27 eV, though it doesn't hold for so tight an orbit."], "on_the_method": {"known_error": "This sort of defect wasn't checked systematically, but donors' levels deeper than 0.1 eV were 0.4 eV from measured ones on average, and anion vacancies' 0.6 eV; formation energies were 0.5 eV off for Schottky and Frenkel pairs, nearly all in halides, and a like calculation of neutral oxygen vacancies was 0.8 eV off."}}, "run_times": {"this_property": ["Our DFT code, r²SCAN single point (54 atoms, 18 k-points): 12 s on 16 vCPUs (AMD EPYC).", "Our DFT code, HSE06 single point with band energies (54 atoms, 18 k-points, bands at 3 k-points): 4.3 min on 32 vCPUs (AMD EPYC).", "Our DFT code, r²SCAN single point with band energies (54 atoms, 32 k-points, bands at 4 k-points): 19 s on 16 vCPUs (AMD EPYC).", "Our DFT code, r²SCAN DFPT Γ-point phonons, permittivity and Born charges with their ground state (54 atoms, 24 k-points, 32-point k-mesh for the field's response in a reduced basis): 2.4 h on 16 vCPUs (Intel Xeon).", "pydefect, finite-size charge corrections, 2 runs: 2 to 3 s each on 4 vCPUs.", "Its runs, timed or not, include those on the perfect crystal, and any on an element, but not those behind its hull of competing phases."]}}